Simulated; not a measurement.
{"step": "Si2* → 2 Si*", "face": "Al₃Ti(110)", "about": "Part of a survey of atoms and small clusters of C, B, Si and P, some with N or O, which a precursor or co-reactant might leave in the thermal atomic layer deposition of Al3Ti on itself. The slab was cut from the crystal at rev-vdW-DF2's lattice (a = 3.833, c = 8.610 Å), and is 8.1 Å thick, with its lowest 57% of atoms held and Al outermost. In rev-vdW-DF2 it had the lowest surface energy of 23 endings of 9 low-index faces that aren't polar, each in its smallest cell, at chemical potentials midway between those of the film's equilibria with its two neighbouring solids. In rev-vdW-DF2's tests of this slab with Cl, CO and an adatom, a finer k-mesh than the energies' moved an energy of adsorption by up to 0.03 eV (1.9%), a wider cell (where the site was the same) by 0.007 eV (0.5%), and more held layers by 0.07 eV (4.5%), where the percentages are of those energies' mean size.", "method": "Plane-wave PAW DFT in our DFT code. rev-vdW-DF2 made the structures and vibrations, from starts that learned potentials proposed, and r²SCAN+rVV10, optB88-vdW and RPBE are single points on those structures. optB88-vdW is close kin to rev-vdW-DF2, so their agreement shows little, and RPBE has no dispersion, so it binds large fragments too weakly. A star marks what is adsorbed. Each fragment is alone in its cell on a clean face, where a film that grows is crowded and rough. Energies are electronic, with no zero-point energy unless they say so. The slab is Al66Ti18, with its lowest 48 atoms held, in a cell of 1.40 nm² by 22.5 Å, with a dipole correction. Its k-mesh is 2×2 shifted for structures and 3×3 shifted for energies, which are extrapolated from a Gaussian smearing of 0.2 eV. Each energy had a search for lower electronic states. rev-vdW-DF2's also tested for a magnet, and the other methods have spin only where it found one. Wavenumbers are with the slab held still, so by the reduced mass the stretch of a bond to one of its atoms is too low, by up to about half where that atom is much the lighter. Reactants and products are each at their lowest found, and apart, from runs that aren't among those timed here. Atoms count as bonded within 1.22 times the sum of their covalent radii plus 0.1 Å, and hollows of different stacking aren't told apart.", "search": "The learned potential PET-MAD began 18 scans and 40 guesses with the bonds half made, and refined the lowest, which it also tried at 24 other places. Another learned potential climbed from 32 copies of the lowest tops. DFT tried 2 of the lowest paths, and a lower one may exist. Moves between sites and conformers are taken to be faster than the step. One calculator jumped between all these structures, which is the likely cause of any warning on its trajectory's energy.", "known_errors": ["Against 15 barriers of small molecules on Ru, Rh, Ir and NiAl, derived from measurements (three are those of functionals that match molecular beams, one of them RPBE), the mean absolute error was 0.41 eV (46% of the mean size) in rev-vdW-DF2, 0.50 (55%) in r²SCAN+rVV10, 0.35 (39%) in optB88-vdW and 0.16 (18%) in RPBE. On average rev-vdW-DF2 put the 7 from the gas 0.56 eV (77%) too low, the 5 splittings on the surface 0.29 eV (31%) too low and the 3 recombinations 0.28 eV (22%) too high. In rev-vdW-DF2, 29 differences between them of over 0.2 eV (0.87 on average) were 58% off, and 86% had the right sign. So rev-vdW-DF2 missed our pass mark (0.2 eV and 25%, with differences under 50% off and 85% right in sign). RPBE met it. Trends between faces are barely tested. No measured case had a halogen, a precursor or a large ligand, or was on Mo or a silicide.", "No measured case had B, Si, P, a bare cluster or a C–C scission, and the error in an energy of formation grows with each atom.", "A random 162 steps were searched again on PET-MAD alone, about three times as hard and from another seed. In rev-vdW-DF2 its top was over 0.1 eV lower (about 14% of a typical barrier) in 24, and that much higher in 11. Only 10 of the lower ones were converged saddles that lead to the products, and those were at most 0.5 eV lower.", "As a test of the program alone, VASP made r²SCAN+rVV10 single points on the same structures for 1099 steps of smaller fragments without spin. Its barriers differed from our DFT code's by a mean 0.004 eV (0.6% of their mean size), and by at most 0.03."], "outcome": "The top is a saddle that was converged on DFT's forces, with a negative curvature along its mode. DFT relaxations from its two sides gave the structures before and after it. Those could stop at 0.05 eV/Å, so either may be a shelf and no true minimum.", "top_above_the_reactants_eV": {"rev-vdW-DF2": 0.26, "r²SCAN+rVV10": 0.29, "optB88-vdW": 0.26, "RPBE": 0.26, "range": "0.03 eV, 11% of their mean size (0.03 eV without RPBE)"}, "reaction_energy_eV": {"rev-vdW-DF2": -0.15, "r²SCAN+rVV10": -0.22, "optB88-vdW": -0.15, "RPBE": -0.27, "range": "0.12 eV, 61% of their mean size (0.07 eV without RPBE)", "signs": "agree"}, "rates": {"about": "By transition-state theory, at kT/h over the highest in free energy of the top and the two sides, with no tunnelling, diffusion or count of equivalent paths. Where two fragments meet, a constant is per site, and is to be multiplied by both coverages. The adsorbate's atoms vibrate harmonically on a rigid slab, with imaginary modes and those under 50 cm⁻¹ raised to that, which understates the entropy of what is loosely bound.", "°C": [200, 300, 400], "forward": {"rev-vdW-DF2_zero_point_change_to_the_top_eV": -0.02, "rev-vdW-DF2_prefactor_over_the_top_at_300_°C_per_s": "6.7e+12", "log10_rate_constant_per_s": {"rev-vdW-DF2": [10.2, 10.7, 11.0], "r²SCAN+rVV10": [9.9, 10.4, 10.8], "optB88-vdW": [10.2, 10.7, 11.0], "RPBE": [10.2, 10.7, 11.0], "range": [0.3, 0.3, 0.2], "range_without_RPBE": [0.3, 0.3, 0.2]}}, "backward": {"rev-vdW-DF2_zero_point_change_to_the_top_eV": -0.01, "rev-vdW-DF2_prefactor_over_the_top_at_300_°C_per_s": "3.1e+12", "log10_rate_constant_per_s": {"rev-vdW-DF2": [8.2, 9.0, 9.5], "r²SCAN+rVV10": [7.1, 8.1, 8.7], "optB88-vdW": [8.2, 8.9, 9.5], "RPBE": [7.0, 7.9, 8.6], "range": [1.2, 1.1, 0.9], "range_without_RPBE": [1.1, 0.9, 0.8]}}}, "in_rev-vdW-DF2": {"apart": {"Si2*": "Si to 3 Al and 1 Ti (×2)", "Si*": "Si to 5 Al"}, "along_the_path": {"before": {"eV_against_the_top_on_the_structures_mesh": -0.24, "parting_Si1–Si2_Å": 2.42, "bonded": "Si to 3 Al and 1 Ti (×2)"}, "top": {"eV_against_the_top_on_the_structures_mesh": 0.0, "parting_Si1–Si2_Å": 3.26, "bonded": "Si to 3 Al and 1 Ti (×2)"}, "after": {"eV_against_the_top_on_the_structures_mesh": -0.43, "parting_Si1–Si2_Å": 5.42, "bonded": "Si to 5 Al (×2)"}}, "at_the_top": {"bonds_to_the_slab_Å": {"Si1–Al(s)": [2.5, 2.5, 2.68], "Si1–Ti(s)": [2.7], "Si2–Al(s)": [2.53, 2.54, 2.54], "Si2–Ti(s)": [2.99]}, "bader_charge_e": -2.57, "bader_charges_e": {"Si1": -1.28, "Si2": -1.29}, "work_function_eV": {"clean": 4.3, "with_it": 4.5}, "d_band_centre_of_the_bonded_atoms_when_clean_eV": 1.23, "largest_move_of_a_slab_atom_Å": 0.26, "wavenumbers_cm-1": "89i 67 220 241 249 266", "structure_Å": "Si1 0.00 0.00 1.05; Si2 -3.26 0.00 1.03; Ti(s) -1.35 0.00 -1.28; Al(s) 1.40 0.00 -1.24; Al(s) 0.06 2.29 0.05; Al(s) 0.06 -2.28 0.05; Al(s) -4.08 0.00 -1.36; Al(s) -2.71 -2.26 0.01; Al(s) -2.71 2.26 0.01"}}, "run_times": ["a search for a fragment's poses with the learned potential PET-MAD (86 atoms): 160 s on 16 vCPUs (AMD EPYC).", "a search for a step's saddles with the learned potential PET-MAD (86 atoms): 336 s on 16 vCPUs (Intel Xeon).", "rev-vdW-DF2 search for a saddle and its ends in our DFT code, with the learned potential PET-MAD choosing the steps, 2 runs (86 atoms): 226 to 345 s each on 16 vCPUs (AMD EPYC).", "rev-vdW-DF2 relaxation of a slab in our DFT code (84 atoms): 22 s on 16 vCPUs (AMD EPYC).", "rev-vdW-DF2 single point on a slab in our DFT code, with a search for lower electronic states, 3 runs (84 to 86 atoms): 23 to 285 s each on 16 vCPUs (AMD EPYC).", "r²SCAN+rVV10 single point on a slab in our DFT code, with a search for lower electronic states, 2 runs (84 to 86 atoms): 110 s each on 16 vCPUs (AMD EPYC).", "optB88-vdW single point on a slab in our DFT code, with a search for lower electronic states, 2 runs (84 to 86 atoms): 43 to 48 s each on 16 vCPUs (AMD EPYC, Intel Xeon).", "RPBE single point on a slab in our DFT code, with a search for lower electronic states, 2 runs (84 to 86 atoms): 31 to 67 s each on 16 vCPUs (AMD EPYC, Intel Xeon).", "searches for saddles and their ends with a learned potential, and not DFT (86 atoms): 15 s on one shared H100.", "rev-vdW-DF2 force constants of an adsorbate by finite differences in our DFT code (86 atoms): 308 s on 16 vCPUs (Intel Xeon)."]}